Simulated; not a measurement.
{"series": "The coherent twin boundary on (1 1 1) in zinc-blende InP, by normal strain", "what_changes": "the normal strain", "about": "These values are gathered from the members' own records, and the series may have further members that aren't given here. A pair of members is compared in the methods that have both. The methods disagree on it if two put it in opposite orders, each by more than any stated margin, and it's otherwise too close to tell if one is within that margin. Signs are counted likewise. A percentage is null where the mean size is within the margin. Agreement between methods doesn't show that they're right.", "quantities": [{"quantity": "the fault's energy, in mJ/m²", "methods_and_checks": [{"for": ["−3% of normal strain", "+3% of normal strain"], "about": "r²SCAN relaxed a member in our DFT code, with plane waves and PAW, and any other functional is a single point on that structure, scaled to its own volume but for HSE06 and TASK. The strain lies along the normal, with the plane's lattice held. Every functional's energy is at r²SCAN's constant normal stress, and counts the work done against that, which is most of the strain's effect, so their agreement on it says little. Against measured intrinsic, I2 and single Shockley faults in 20 semiconductors, the median error was 10% (6 mJ/m²) in r²SCAN, 11% in HSE06, 18% in PBEsol and 29% in LDA. r²SCAN missed by a factor of 1.7 to 4.6 in ZnO, where it was low, and in GaN, InN, BeO, ZnS and ZnSe, where it was high. Other stackings' energies weren't checked. The effect of strain or of carriers hasn't been checked against measurements."}, {"for": ["none"], "about": "r²SCAN relaxed a member in our DFT code, with plane waves and PAW, and any other functional is a single point on that structure, scaled to its own volume but for HSE06 and TASK. Against measured intrinsic, I2 and single Shockley faults in 20 semiconductors, the median error was 10% (6 mJ/m²) in r²SCAN, 11% in HSE06, 18% in PBEsol and 29% in LDA. r²SCAN missed by a factor of 1.7 to 4.6 in ZnO, where it was low, and in GaN, InN, BeO, ZnS and ZnSe, where it was high. Other stackings' energies weren't checked."}], "members": [{"member": "−3% of normal strain", "r2SCAN": 13.5, "HSE06": 11.1, "PBEsol": 12.4, "LDA": 14.2}, {"member": "none", "r2SCAN": 9.4, "HSE06": 8.0, "PBEsol": 9.1, "LDA": 10.4}, {"member": "+3% of normal strain", "r2SCAN": 7.0, "HSE06": 6.2, "PBEsol": 7.3, "LDA": 8.4, "r2SCAN in VASP": 7.2}], "agreement": {"margin": 2.0, "all methods": {"on_each_member's_sign": {"agree": 3, "disagree": 0}, "on_each_pair's_order": {"agree": 2, "disagree": 0, "too_close_to_tell": 1}}, "HSE06 against r2SCAN": {"on_each_member's_sign": {"agree": 3, "disagree": 0}, "on_each_pair's_order": {"agree": 2, "disagree": 0, "too_close_to_tell": 1}, "mean_difference": -1.53, "mean_absolute_difference_as_percent_of_the_mean_size": 15.4, "mean_absolute_difference_in_changes_between_members_as_percent_of_their_mean_size": 24.6}, "PBEsol against r2SCAN": {"on_each_member's_sign": {"agree": 3, "disagree": 0}, "on_each_pair's_order": {"agree": 2, "disagree": 0, "too_close_to_tell": 1}, "mean_difference": -0.367, "mean_absolute_difference_as_percent_of_the_mean_size": 5.7, "mean_absolute_difference_in_changes_between_members_as_percent_of_their_mean_size": 21.5}, "LDA against r2SCAN": {"on_each_member's_sign": {"agree": 3, "disagree": 0}, "on_each_pair's_order": {"agree": 2, "disagree": 0, "too_close_to_tell": 1}, "mean_difference": 1.03, "mean_absolute_difference_as_percent_of_the_mean_size": 10.4, "mean_absolute_difference_in_changes_between_members_as_percent_of_their_mean_size": 10.8}}}, {"quantity": "the narrowing of the gap in the repeated cell, in eV", "methods_and_checks": [{"for": ["−3% of normal strain", "+3% of normal strain"], "about": "Repeating the fault confines an edge that it doesn't bind, which lessens a narrowing or makes it negative. A lone fault has no such part. r²SCAN relaxed a member in our DFT code, with plane waves and PAW, and any other functional is a single point on that structure, scaled to its own volume but for HSE06 and TASK. Against 12 measured falls of an exciton's energy at stacking faults, HSE06's narrowing had a median error of 23% (0.03 eV). It was within 15% for six of seven faults in 4H-SiC and 78% too large for the (4,1) fault, and 31 to 52% too small in GaN, ZnO and GaAs. Other boundaries' levels weren't checked. Cells half as long again moved five narrowings by 0.02 eV (14%) on average, and more than doubled 3C-SiC's, which is polar. The effect of strain or of carriers hasn't been checked against measurements."}, {"for": ["none"], "about": "Repeating the fault confines an edge that it doesn't bind, which lessens a narrowing or makes it negative. A lone fault has no such part. r²SCAN relaxed a member in our DFT code, with plane waves and PAW, and any other functional is a single point on that structure, scaled to its own volume but for HSE06 and TASK. Against 12 measured falls of an exciton's energy at stacking faults, HSE06's narrowing had a median error of 23% (0.03 eV). It was within 15% for six of seven faults in 4H-SiC and 78% too large for the (4,1) fault, and 31 to 52% too small in GaN, ZnO and GaAs. Other boundaries' levels weren't checked. Cells half as long again moved five narrowings by 0.02 eV (14%) on average, and more than doubled 3C-SiC's, which is polar."}], "members": [{"member": "−3% of normal strain", "HSE06": -0.018, "r2SCAN": -0.018, "TASK": -0.019}, {"member": "none", "HSE06": -0.006, "r2SCAN": -0.005, "TASK": -0.006}, {"member": "+3% of normal strain", "HSE06": -0.003, "r2SCAN": -0.004, "TASK": -0.005}], "agreement": {"margin": 0.01, "all methods": {"on_each_member's_sign": {"agree": 1, "disagree": 0, "too_close_to_tell": 2}, "on_each_pair's_order": {"agree": 2, "disagree": 0, "too_close_to_tell": 1}}, "r2SCAN against HSE06": {"on_each_member's_sign": {"agree": 1, "disagree": 0, "too_close_to_tell": 2}, "on_each_pair's_order": {"agree": 2, "disagree": 0, "too_close_to_tell": 1}, "mean_difference": 0.0, "mean_absolute_difference_as_percent_of_the_mean_size": null, "mean_absolute_difference_in_changes_between_members_as_percent_of_their_mean_size": null}, "TASK against HSE06": {"on_each_member's_sign": {"agree": 1, "disagree": 0, "too_close_to_tell": 2}, "on_each_pair's_order": {"agree": 2, "disagree": 0, "too_close_to_tell": 1}, "mean_difference": -0.001, "mean_absolute_difference_as_percent_of_the_mean_size": null, "mean_absolute_difference_in_changes_between_members_as_percent_of_their_mean_size": null}}}]}